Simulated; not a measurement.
{"formula": "Cu6TaNbTe8", "space_group": "P-4m2", "property": "Bader charges", "method": {"name": "r²SCAN+rVV10, with Bader's analysis of the density", "program": "our DFT code", "known_error": "In our tests on over 100 crystals, our DFT code's and VASP's mean charges of an element differed by 0.01 e in the median, and by about 0.3 e at most, in perchlorates, where our DFT code's match a calculation with all the electrons."}, "notes": ["A Bader charge is not an oxidation state: in a salt it's usually smaller, and in an alloy it also counts how the atoms share the space.", "Our own script averages the atoms' charges, and gives any maximum of the density on a bond between two like atoms of a non-metal or metalloid to those atoms.", "The values leave out spin–orbit coupling.", "The remaining notes are on the crystal's structure and ground state.", "r²SCAN+rVV10 puts Cu's and Ag's filled d levels too high, so such a compound's gap is typically 0.6 to 1.1 eV too narrow, and can close."], "structure": {"cell": {"a": 8.347, "c": 5.902}, "sites": [["Cu", "1a", 0, 0, 0], ["Cu", "1b", 0.5, 0.5, 0], ["Cu", "4i", 0.2504, 0.2504, 0.5], ["Ta", "1c", 0.5, 0.5, 0.5], ["Nb", "1d", 0, 0, 0.5], ["Te", "4j", 0.2594, 0, 0.2408], ["Te", "4k", 0.2407, 0.5, 0.2405]], "relaxed_in": "r²SCAN+rVV10", "starting_structure": "a calculated one from the Materials Project"}, "values": {"mean_charges_e": {"Cu": 0.13, "Ta": 1.38, "Nb": 1.28, "Te": -0.43}, "mean_basin_volumes_Å3": {"Cu": 15.9, "Ta": 16.3, "Nb": 15.8, "Te": 35.4}}, "ground_state": {"method": "r²SCAN+rVV10", "program": "our DFT code", "energy_above_hull_meV_per_atom": 0, "magnetic_order": "none"}, "run_times": {"this_property": ["Our DFT code, r²SCAN+rVV10 single point with Bader charges (16 atoms, 175 k-points): 34 s on 16 vCPUs (AMD EPYC)."]}}